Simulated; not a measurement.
{"material": "amorphous SiO₂/largely crystalline HfO₂ with an oxide layer of Hg, at 10.9×10¹⁴ cations/cm²", "family": "thinner and thicker dipole layers between amorphous silica and largely crystalline hafnia", "design": {"dopant": "Hg", "codopant": null, "share": 50, "cations": 12}, "added_cations_1e14_per_cm2": {"Hg": 10.88}, "method": "Learned potentials made this structure. NEP89 quenched the two films, and PET-MAD relaxed them, and then, with every mass set to 25 u, melted the middle of the stack at 5000 K, held it at 3200 K for 4.5 ps, cooled it to 1400 K in 9 ps and then to 100 K, and relaxed it. r²SCAN at 500 eV (PAW, Γ point, dipole correction) then relaxed it for up to 12 steps, towards 0.12 eV/Å. Atoms tagged 0 stayed where the potentials put them, and those tagged 2 moved as one body. The undoped stacks' and crystalline oxides' values were calculated beforehand in the DFT code, with the same PAW files. A threshold shift is the vacuum step of a blank, which is the same stack with a layer of HfO₂, less this stack's. The blank's layer has as many cations as this one. What HSE06 adds to the blank is taken from a blank with eight. No cell was tested for whether bonds still join the silica to the hafnia.", "check_against_measurements": "At this dose the method failed its check. With La, Al and Y, mean shifts from the blank were 0.37 V off, where predicting no shift gives 0.29, though the three came out in the measured order. From the stack with no layer, which wasn't the check's zero, they were 0.20 V off. The measured values were interpolated or scaled from other doses, and the other elements and quantities are unchecked at this one. No measured shift was compared for Hg.", "limits": "There is no silicon channel, gate metal or fixed charge, and the layer was put at the interface by hand. The potentials have no explicit long-range electrostatics. PET-MAD's energies favour large dipoles more than r²SCAN's do, so it probably exaggerates differences between layers. The slab's free faces can set its gap. The melt's height is fixed by an assumed volume for each oxide, which the added thickness mostly repeats.", "note": "This is one small glass. Its step scatters from glass to glass by 0.6 to 1.2 V, depending on the layer, so only the mean of many is a prediction. A state's shares are as the DFT code divides it among the atoms, and another division would give other shares.", "zero_of_the_shifts": "The blank only adds HfO₂ to HfO₂, which should shift nothing, yet its vacuum step lies 0.41 ± 0.05 V from that of the stack with no layer, for an unknown cause. So the zero of these shifts is unsure by about that much, and those from the blank were mostly more negative than the measured ones.", "left_out_of_the_mean_because": "the gap was under 0.2 eV", "r2SCAN": {"vacuum_step_hafnia_less_silica_eV": 0.135, "slab_gap_eV": 0.05, "highest_filled_state_shares": {"O": 0.96, "Si": 0.0, "Hf": 0.04, "Hg": 0.0}, "lowest_empty_state_shares": {"O": 0.54, "Si": 0.02, "Hf": 0.03, "Hg": 0.41}, "threshold_shift_V": -1.203, "largest_force_left_eV_per_angstrom": 0.77, "dopants": {"Hg": {"effective_coordination_number": 2.58, "oxygen_bond_angstrom": 2.122, "share_of_its_oxygens_on_Si": 0.43, "share_of_its_oxygens_on_Hf": 0.52}}, "Si_O_Si_bridges": 42, "oxygens_on_one_Si": 12, "O_O_bonds": 0}, "structure_from_the_learned_potentials": {"cell_angstrom": [10.5, 10.5, 30.0], "elements": "O O Si O Si O Si O O O O Si O Si O O Si O O O O O O Si O O O O Si O O O Si Si Si O O Si O O Si O Si O O Si Si O O Si O Si Si O Si Si O O O O O O O O O O O Si O O Si Si Hf O O Hf O Hf Hf O O O O O O Hf O Hf O O O O O Hf Hf O Hf Hf O O Hf Hf O O Hf Hf Hf O O Hf O Hf O O O O O O Hf Hf O O O Hf O Hf O O O O O O O O O O O O Hf O O O Hf Hf Hg Hg Hg O O O Hg Hg O O O O O O Hg O Hg Hg Hg Hg O Hg Hg O", "tags": "111000110001001010101111110011110111101001001100010100001011100110110101222222112212222211212222122111211211212111222212121211211121111121121121111111111111111111111111", "positions_angstrom": [[6.46, 2.966, 10.336], [3.246, 5.714, 9.866], [0.333, 6.775, 12.802], [10.055, 2.446, 8.928], [4.059, 4.326, 5.978], [10.076, 6.903, 7.77], [2.686, 7.087, 10.737], [4.64, 2.049, 12.265], [9.13, 8.247, 5.891], [6.52, 6.773, 7.733], [8.006, 0.011, 5.823], [4.561, 9.312, 10.693], [5.602, 4.932, 5.912], [1.937, 6.441, 5.67], [1.342, 7.287, 9.678], [5.473, 0.71, 6.56], [5.518, 6.031, 11.388], [7.048, 4.171, 7.965], [6.882, 6.727, 12.005], [9.766, 10.467, 7.676], [8.823, 0.515, 10.189], [5.568, 8.359, 9.809], [4.406, 0.332, 9.977], [3.331, 1.376, 9.441], [5.98, 5.503, 9.905], [9.518, 6.913, 11.838], [3.003, 5.303, 5.132], [2.064, 6.485, 7.295], [8.133, 7.59, 11.358], [2.913, 1.178, 14.15], [1.578, 3.836, 9.079], [4.216, 6.894, 11.677], [3.913, 1.186, 6.404], [8.736, 1.817, 14.298], [7.092, 4.316, 9.584], [5.134, 9.594, 12.159], [1.758, 6.73, 12.059], [9.46, 9.825, 6.186], [8.532, 4.654, 10.133], [7.665, 1.368, 8.018], [1.809, 9.397, 5.928], [8.057, 7.65, 9.734], [6.841, 5.403, 6.91], [6.835, 9.361, 7.936], [8.444, 1.025, 12.866], [0.795, 2.703, 9.958], [6.793, 7.977, 8.792], [0.389, 10.054, 5.402], [3.007, 0.001, 5.695], [4.198, 2.156, 13.868], [3.948, 2.685, 5.686], [3.044, 4.431, 8.986], [1.074, 7.456, 8.131], [0.328, 6.162, 5.365], [9.141, 1.09, 8.692], [9.542, 6.713, 6.243], [0.022, 10.087, 11.944], [3.537, 4.511, 7.459], [3.925, 3.044, 9.854], [7.182, 8.451, 15.264], [0.502, 3.041, 11.478], [3.166, 1.264, 7.85], [1.465, 8.93, 7.49], [0.363, 7.922, 13.95], [3.08, 8.697, 10.538], [2.218, 7.992, 5.166], [8.1, 9.115, 11.907], [5.111, 3.149, 11.196], [8.254, 5.712, 6.13], [1.853, 1.409, 10.05], [6.946, 0.243, 7.066], [8.986, 10.485, 11.724], [9.865, 8.867, 24.431], [2.861, 2.37, 22.862], [8.11, 4.774, 24.857], [8.114, 0.959, 23.342], [9.859, 2.372, 22.859], [4.612, 0.959, 23.345], [2.993, 4.633, 20.69], [6.884, 3.21, 17.295], [2.861, 7.617, 22.845], [1.113, 10.011, 24.863], [3.815, 9.227, 15.88], [8.116, 10.016, 24.863], [9.863, 5.09, 23.043], [6.364, 8.868, 24.435], [6.362, 10.344, 23.053], [1.114, 6.205, 23.325], [5.731, 5.937, 15.881], [7.926, 1.252, 15.582], [4.61, 10.015, 24.868], [6.519, 5.519, 19.078], [9.868, 7.618, 22.843], [2.863, 3.623, 24.443], [6.362, 3.626, 24.438], [8.111, 2.33, 24.814], [3.9, 1.8, 19.459], [9.861, 3.624, 24.441], [9.864, 10.344, 23.047], [4.296, 1.82, 17.431], [6.769, 7.592, 16.968], [5.435, 7.124, 19.895], [4.614, 2.328, 24.819], [1.426, 5.882, 21.231], [6.676, 3.533, 19.292], [1.113, 0.958, 23.341], [1.328, 7.187, 19.656], [3.201, 10.33, 19.062], [1.113, 7.569, 24.801], [3.398, 8.777, 17.734], [1.113, 4.768, 24.859], [9.965, 9.699, 20.87], [4.805, 3.526, 20.073], [6.292, 1.445, 19.152], [6.363, 5.091, 23.037], [8.116, 7.575, 24.796], [6.358, 2.37, 22.858], [2.865, 5.088, 23.045], [3.371, 9.497, 20.963], [8.114, 6.208, 23.323], [8.118, 0.052, 21.237], [4.614, 4.772, 24.859], [7.987, 6.264, 21.246], [2.862, 8.866, 24.433], [9.872, 7.886, 19.894], [7.051, 10.08, 19.532], [1.108, 2.325, 24.816], [2.298, 2.904, 19.834], [10.48, 5.671, 18.952], [4.536, 5.937, 21.218], [6.365, 7.621, 22.844], [1.416, 8.951, 20.865], [0.671, 0.888, 21.078], [0.093, 5.285, 13.491], [7.305, 7.994, 19.029], [8.335, 6.354, 17.198], [4.616, 7.574, 24.796], [3.734, 3.686, 14.142], [8.588, 6.32, 19.449], [2.863, 10.342, 23.049], [8.619, 3.823, 19.692], [3.42, 7.838, 19.786], [4.613, 6.207, 23.324], [6.198, 1.299, 16.713], [1.292, 0.63, 13.041], [0.166, 0.314, 17.618], [4.044, 4.852, 16.428], [5.211, 4.531, 12.037], [10.305, 1.969, 14.57], [8.115, 3.364, 13.931], [9.039, 8.262, 14.658], [10.05, 2.525, 20.444], [2.267, 3.781, 16.358], [5.367, 1.709, 14.87], [4.937, 7.442, 17.876], [6.454, 9.929, 17.491], [2.708, 5.534, 18.967], [5.48, 9.095, 20.47], [6.819, 4.632, 14.807], [4.269, 0.819, 21.203], [8.949, 4.152, 16.926], [9.075, 4.035, 12.044], [4.472, 9.273, 14.002], [1.816, 4.255, 13.759], [1.63, 8.026, 17.784], [2.232, 1.336, 16.439], [1.04, 4.6, 17.68], [9.173, 10.367, 19.037]]}, "structure_after_r2SCAN": {"cell_angstrom": [10.5, 10.5, 30.0], "elements": "O O Si O Si O Si O O O O Si O Si O O Si O O O O O O Si O O O O Si O O O Si Si Si O O Si O O Si O Si O O Si Si O O Si O Si Si O Si Si O O O O O O O O O O O Si O O Si Si Hf O O Hf O Hf Hf O O O O O O Hf O Hf O O O O O Hf Hf O Hf Hf O O Hf Hf O O Hf Hf Hf O O Hf O Hf O O O O O O Hf Hf O O O Hf O Hf O O O O O O O O O O O O Hf O O O Hf Hf Hg Hg Hg O O O Hg Hg O O O O O O Hg O Hg Hg Hg Hg O Hg Hg O", "tags": "111000110001001010101111110011110111101001001100010100001011100110110101222222112212222211212222122111211211212111222212121211211121111121121121111111111111111111111111", "positions_angstrom": [[6.473, 2.923, 10.276], [3.226, 5.7, 9.877], [0.295, 6.751, 12.792], [10.055, 2.446, 8.928], [4.059, 4.326, 5.978], [10.076, 6.903, 7.77], [2.675, 7.072, 10.749], [4.605, 1.96, 12.048], [9.13, 8.247, 5.891], [6.52, 6.773, 7.733], [8.006, 0.011, 5.823], [4.578, 9.304, 10.654], [5.602, 4.932, 5.912], [1.937, 6.441, 5.67], [1.353, 7.289, 9.68], [5.473, 0.71, 6.56], [5.508, 5.978, 11.391], [7.048, 4.171, 7.965], [6.877, 6.658, 11.986], [9.766, 10.467, 7.676], [8.794, 0.518, 10.183], [5.549, 8.322, 9.787], [4.396, 0.299, 9.923], [3.335, 1.373, 9.423], [5.948, 5.448, 9.902], [9.497, 6.833, 11.806], [3.003, 5.303, 5.132], [2.064, 6.485, 7.295], [8.118, 7.508, 11.33], [2.784, 1.002, 13.744], [1.566, 3.839, 9.088], [4.206, 6.832, 11.693], [3.913, 1.186, 6.404], [8.722, 1.45, 14.367], [7.092, 4.297, 9.574], [5.175, 9.566, 12.113], [1.738, 6.76, 12.085], [9.46, 9.825, 6.186], [8.51, 4.632, 10.2], [7.665, 1.368, 8.018], [1.809, 9.397, 5.928], [8.054, 7.606, 9.714], [6.841, 5.403, 6.91], [6.835, 9.361, 7.936], [8.785, 0.824, 12.865], [0.788, 2.707, 9.96], [6.793, 7.977, 8.792], [0.389, 10.054, 5.402], [3.007, 0.001, 5.695], [4.085, 1.974, 13.604], [3.948, 2.685, 5.686], [3.027, 4.439, 8.966], [1.074, 7.456, 8.131], [0.328, 6.162, 5.365], [9.141, 1.09, 8.692], [9.542, 6.713, 6.243], [0.062, 9.702, 11.563], [3.537, 4.511, 7.459], [3.926, 3.05, 9.793], [6.886, 8.124, 14.886], [0.49, 3.002, 11.49], [3.166, 1.264, 7.85], [1.465, 8.93, 7.49], [0.225, 7.897, 13.944], [3.086, 8.688, 10.597], [2.218, 7.992, 5.166], [8.064, 9.039, 11.866], [5.11, 3.13, 11.091], [8.254, 5.712, 6.13], [1.862, 1.417, 10.051], [6.946, 0.243, 7.066], [9.06, 10.299, 11.605], [9.482, 8.581, 24.005], [2.478, 2.084, 22.437], [7.727, 4.488, 24.432], [7.73, 0.674, 22.917], [9.476, 2.086, 22.434], [4.229, 0.674, 22.92], [2.626, 4.274, 20.352], [6.564, 2.877, 16.944], [2.478, 7.332, 22.42], [0.73, 9.726, 24.437], [3.317, 9.127, 15.572], [7.733, 9.73, 24.438], [9.48, 4.804, 22.618], [5.98, 8.582, 24.009], [5.978, 10.058, 22.628], [0.732, 5.919, 22.9], [5.401, 5.623, 15.503], [7.721, 0.786, 15.442], [4.226, 9.729, 24.443], [6.115, 5.186, 18.61], [9.485, 7.332, 22.418], [2.48, 3.337, 24.018], [5.979, 3.34, 24.013], [7.728, 2.044, 24.389], [3.494, 1.456, 19.101], [9.478, 3.338, 24.016], [9.481, 10.058, 22.622], [3.894, 1.372, 17.046], [6.399, 7.278, 16.581], [5.039, 6.766, 19.482], [4.231, 2.042, 24.394], [1.054, 5.533, 20.783], [6.318, 3.222, 18.93], [0.73, 0.673, 22.916], [0.94, 6.863, 19.256], [2.728, 10.009, 18.688], [0.73, 7.283, 24.376], [2.972, 8.454, 17.396], [0.73, 4.482, 24.434], [9.624, 9.369, 20.509], [4.43, 3.18, 19.664], [5.9, 1.099, 18.721], [5.98, 4.805, 22.612], [7.733, 7.29, 24.371], [5.975, 2.084, 22.433], [2.482, 4.802, 22.62], [2.962, 9.154, 20.607], [7.73, 5.922, 22.898], [7.738, -0.323, 20.766], [4.231, 4.486, 24.434], [7.53, 5.979, 20.809], [2.48, 8.58, 24.008], [9.481, 7.578, 19.467], [6.613, 9.707, 19.168], [0.726, 2.039, 24.39], [1.907, 2.58, 19.42], [10.108, 5.34, 18.558], [4.153, 5.595, 20.792], [5.982, 7.335, 22.419], [1.027, 8.592, 20.48], [0.309, 0.561, 20.678], [0.095, 5.242, 13.459], [6.909, 7.658, 18.627], [7.992, 6.065, 16.801], [4.233, 7.289, 24.371], [3.667, 3.489, 13.983], [8.216, 6.005, 19.063], [2.48, 10.057, 22.624], [8.239, 3.543, 19.357], [3.019, 7.504, 19.385], [4.23, 5.921, 22.899], [5.876, 0.965, 16.465], [1.47, 0.123, 12.532], [-0.731, 0.27, 16.945], [3.761, 4.627, 16.384], [5.238, 4.455, 12.029], [10.242, 1.343, 15.096], [8.33, 3.074, 14.103], [8.825, 8.077, 14.545], [9.697, 2.225, 20.048], [2.009, 3.411, 16.134], [5.238, 1.466, 14.587], [4.533, 7.124, 17.432], [6.096, 9.555, 17.1], [2.392, 5.164, 18.556], [5.058, 8.756, 20.047], [6.546, 4.212, 14.577], [3.887, 0.477, 20.788], [8.672, 3.978, 16.54], [9.034, 3.942, 12.094], [4.332, 9.131, 13.854], [1.83, 4.223, 13.587], [1.246, 7.647, 17.374], [1.972, 1.056, 16.009], [0.721, 4.198, 17.407], [8.846, 10.149, 18.626]]}, "run_times": ["melt and quench of 2 cells with the learned potential PET-MAD, 64 runs (168 atoms): 2,185 to 7,542 s each on 4 vCPUs (AMD EPYC, Intel Xeon).", "r²SCAN relaxation, 117 runs (168 atoms): 182 to 1,627 s each on 16 vCPUs (AMD EPYC, Intel Xeon).", "HSE06 single point, 3 runs (168 atoms): 560 to 1,955 s each on 16 vCPUs (AMD EPYC, Intel Xeon)."]}